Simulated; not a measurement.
{"material": "amorphous SiO₂/largely crystalline HfO₂ with an oxide layer of 50% Sr and 50% Ta", "family": "dipole layers between amorphous silica and largely crystalline hafnia", "design": {"dopant": "Ta", "codopant": "Sr", "share": 50}, "added_cations_1e14_per_cm2": {"Sr": 3.63, "Ta": 3.63}, "method": "Learned potentials made this structure. NEP89 quenched the two films, and PET-MAD relaxed them, and then, with every mass set to 25 u, melted the middle of the stack at 5000 K, held it at 3200 K for 4.5 ps, cooled it to 1400 K in 9 ps and then to 100 K, and relaxed it. r²SCAN at 500 eV (PAW, Γ point, dipole correction) then relaxed it for up to 12 steps, towards 0.12 eV/Å. Atoms tagged 0 stayed where the potentials put them, and those tagged 2 moved as one body. The undoped stacks' and crystalline oxides' values were calculated beforehand in the DFT code, with the same PAW files. A threshold shift is the vacuum step of a blank, which is the same stack with a layer of HfO₂, less this stack's.", "check_against_measurements": "This method missed its check: for six elements, differences between mean shifts were 0.32 V off, where 0.25 was allowed and predicting no change gives 0.44. That supports a large change's direction, and not its size. The other quantities are unchecked. Measured with Sr alone, in other stacks: the most negative of five caps of unknown dose (Kirsch et al., Applied Physics Letters, 2008), whose shifts were 0.25 to 0.6 V in size (Sivasubramani et al., VLSI Symposium 2007).", "limits": "There is no silicon channel, gate metal or fixed charge, and the layer was put at the interface by hand. The potentials have no explicit long-range electrostatics. PET-MAD's energies favour large dipoles more than r²SCAN's do, so it probably exaggerates differences between layers. The slab's free faces can set its gap. The melt's height is fixed by an assumed volume for each oxide, which the added thickness mostly repeats.", "note": "This is one small glass. Its step scatters from glass to glass by 0.6 to 1.2 V, depending on the layer, so only the mean of many is a prediction. A state's shares are as the DFT code divides it among the atoms, and another division would give other shares.", "zero_of_the_shifts": "The blank only adds HfO₂ to HfO₂, which should shift nothing, yet its vacuum step lies 0.26 ± 0.05 V from that of the stack with no layer, for an unknown cause. So the zero of these shifts is unsure by about that much, and those from the blank were mostly more negative than the measured ones.", "threshold_shift_of_all_cells_V": {"mean": -0.627, "standard_error": 0.074, "cells": 128, "mean_from_the_stack_with_no_layer": -0.362}, "r2SCAN": {"vacuum_step_hafnia_less_silica_eV": -0.368, "slab_gap_eV": 3.454, "highest_filled_state_shares": {"Si": 0.0, "O": 0.95, "Hf": 0.05, "Sr": 0.0, "Ta": 0.0}, "lowest_empty_state_shares": {"Si": 0.04, "O": 0.34, "Hf": 0.0, "Sr": 0.0, "Ta": 0.62}, "threshold_shift_V": -0.253, "largest_force_left_eV_per_angstrom": 0.069, "dopants": {"Sr": {"effective_coordination_number": 6.21, "oxygen_bond_angstrom": 2.613, "share_of_its_oxygens_on_Si": 0.5, "share_of_its_oxygens_on_Hf": 0.55}, "Ta": {"effective_coordination_number": 5.5, "oxygen_bond_angstrom": 1.972, "share_of_its_oxygens_on_Si": 0.52, "share_of_its_oxygens_on_Hf": 0.43}}, "Si_O_Si_bridges": 40, "oxygens_on_one_Si": 16, "O_O_bonds": 0}, "structure_from_the_learned_potentials": {"cell_angstrom": [10.5, 10.5, 30.0], "elements": "Si O O Si Si O O O O Si O O O Si O Si O Si O O O O Si O Si Si Si Si O O Si O O O Si Si Si Si O O O O Si O O O Si O O O O O O O O Si O O O O O O O O O Si O Si O Si O Si O O O Hf O O Hf O Hf Hf Hf O O Hf Hf O Hf O O O Hf O Hf O O O O O Hf Hf O O Hf O Hf O O O O O O Hf Hf O O Hf O O O O O Hf O Hf O O O Hf O Hf O O O Hf Hf O O Hf O O O O O O O O O O Sr Sr O O O O Ta Sr O O O Ta Ta Sr Ta O", "tags": "0111101011101010110111000111001100110100100001010011111111011110001000012122112121212112222112111121222122111121111221221211222222122112121121211111111111111111111111", "positions_angstrom": [[6.169, 8.598, 8.719], [0.926, 3.557, 12.341], [9.925, 3.129, 10.039], [9.721, 0.203, 11.698], [8.745, 2.654, 13.481], [3.147, 6.063, 6.96], [2.077, 7.004, 11.536], [7.966, 6.501, 6.217], [4.339, 2.667, 15.017], [6.342, 8.258, 17.027], [10.248, 7.247, 15.689], [3.481, 0.656, 8.38], [5.783, 4.56, 13.849], [1.668, 5.991, 7.65], [8.67, 7.404, 13.52], [1.436, 3.488, 6.351], [9.432, 1.357, 12.767], [1.792, 4.162, 13.588], [7.749, 8.847, 8.911], [9.65, 9.534, 14.899], [5.043, 1.164, 10.392], [0.832, 10.438, 11.77], [9.06, 3.06, 6.697], [9.16, 4.525, 7.341], [2.323, 1.757, 8.568], [10.17, 4.016, 11.383], [4.784, 4.63, 12.604], [0.901, 6.816, 10.415], [2.502, 4.258, 5.338], [5.231, 5.897, 5.56], [8.806, 7.815, 9.667], [8.856, 3.863, 12.34], [0.892, 1.212, 9.089], [1.892, 6.64, 9.13], [7.868, 8.149, 12.335], [9.942, 8.07, 14.311], [6.396, 6.218, 6.704], [2.327, 0.083, 12.437], [6.425, 4.864, 7.641], [9.197, 1.808, 7.73], [7.744, 8.222, 16.286], [5.918, 7.503, 7.56], [6.14, 3.351, 7.064], [2.119, 2.193, 7.015], [5.834, 2.175, 8.134], [3.0, 2.77, 9.689], [3.899, 4.96, 5.988], [6.255, 8.445, 12.671], [10.445, 3.09, 5.756], [4.702, 3.563, 6.315], [3.029, 1.521, 12.016], [3.265, 4.488, 13.085], [0.015, 5.524, 10.857], [1.266, 5.716, 13.855], [5.3, 8.184, 10.077], [3.963, 2.267, 10.93], [4.906, 3.433, 11.515], [9.205, 0.62, 10.202], [7.493, 2.953, 6.182], [4.926, 6.054, 11.812], [7.949, 7.288, 10.957], [10.346, 8.08, 10.245], [1.755, 3.407, 15.008], [9.209, 6.753, 8.548], [0.376, 6.528, 6.73], [5.028, 0.92, 8.798], [5.254, 9.366, 16.467], [9.854, 1.72, 9.213], [5.696, 10.062, 8.298], [9.309, 6.097, 7.1], [1.32, 4.409, 7.711], [1.944, 7.051, 13.174], [7.317, 10.288, 22.844], [7.222, 0.958, 19.316], [2.063, 2.552, 24.61], [5.567, 3.924, 23.134], [9.121, 8.37, 18.721], [0.544, 9.738, 19.633], [3.819, 6.508, 24.237], [2.055, 8.576, 21.123], [2.067, 3.922, 23.137], [5.828, 0.389, 17.999], [9.066, 9.174, 23.137], [5.61, 8.763, 21.004], [5.569, 5.362, 24.661], [7.451, 2.595, 20.514], [0.132, 8.026, 20.537], [7.315, 7.762, 22.653], [0.319, 6.509, 24.237], [0.314, 7.761, 22.653], [9.066, 7.804, 24.61], [4.418, 1.066, 19.154], [2.011, 0.208, 18.553], [5.568, 0.112, 24.66], [3.212, 3.309, 16.603], [9.202, 1.437, 20.775], [8.9, 9.24, 21.01], [2.229, 5.135, 17.091], [2.064, 7.802, 24.612], [8.998, 6.702, 20.865], [2.066, 9.173, 23.138], [7.318, 6.509, 24.236], [3.811, 7.761, 22.654], [7.473, 4.412, 16.037], [0.317, 1.26, 24.235], [0.317, 10.287, 22.847], [0.4, 2.496, 20.401], [7.506, 3.816, 18.899], [2.098, 1.285, 20.388], [3.332, 9.133, 18.719], [0.313, 2.511, 22.651], [0.597, 6.475, 19.357], [9.591, 2.947, 14.781], [9.212, 5.296, 19.499], [7.376, 7.922, 20.344], [9.067, 0.112, 24.66], [3.81, 2.511, 22.651], [2.102, 5.061, 19.121], [0.318, 5.038, 22.848], [2.067, 0.111, 24.661], [9.061, 3.87, 21.007], [5.564, 2.554, 24.606], [3.533, 6.402, 19.489], [3.795, 8.104, 20.377], [2.07, 5.361, 24.662], [3.817, 1.26, 24.235], [9.064, 2.554, 24.606], [3.817, 5.037, 22.847], [5.564, 7.803, 24.609], [9.067, 3.925, 23.135], [3.307, 3.45, 18.727], [7.318, 1.26, 24.233], [3.816, 10.287, 22.847], [0.247, 4.011, 18.993], [6.182, 1.564, 16.441], [5.566, 9.175, 23.136], [3.753, 2.498, 20.43], [7.312, 2.513, 22.65], [2.094, 3.855, 20.958], [9.239, 0.093, 19.268], [9.068, 5.362, 24.66], [0.195, 1.435, 18.642], [7.318, 5.04, 22.845], [6.814, 6.242, 19.43], [2.548, 1.444, 16.99], [8.612, 5.806, 17.669], [0.785, 8.141, 13.414], [5.662, 6.784, 17.058], [3.459, 9.478, 11.875], [5.574, 3.303, 20.954], [10.172, 4.83, 16.064], [0.538, 1.031, 15.401], [2.363, 0.071, 14.028], [8.935, 0.042, 17.24], [3.448, 7.463, 13.6], [5.199, 4.12, 16.966], [9.572, 8.815, 16.873], [4.724, 0.298, 14.548], [6.524, 8.923, 18.543], [7.198, 2.292, 13.91], [8.69, 9.51, 12.072], [6.737, 5.188, 17.702], [6.171, 3.228, 15.28], [3.04, 7.593, 16.807], [4.614, 7.918, 11.84], [0.966, 9.384, 17.091]]}, "structure_after_r2SCAN": {"cell_angstrom": [10.5, 10.5, 30.0], "elements": "Si O O Si Si O O O O Si O O O Si O Si O Si O O O O Si O Si Si Si Si O O Si O O O Si Si Si Si O O O O Si O O O Si O O O O O O O O Si O O O O O O O O O Si O Si O Si O Si O O O Hf O O Hf O Hf Hf Hf O O Hf Hf O Hf O O O Hf O Hf O O O O O Hf Hf O O Hf O Hf O O O O O O Hf Hf O O Hf O O O O O Hf O Hf O O O Hf O Hf O O O Hf Hf O O Hf O O O O O O O O O O Sr Sr O O O O Ta Sr O O O Ta Ta Sr Ta O", "tags": "0111101011101010110111000111001100110100100001010011111111011110001000012122112121212112222112111121222122111121111221221211222222122112121121211111111111111111111111", "positions_angstrom": [[6.169, 8.598, 8.719], [0.768, 3.655, 12.318], [9.907, 3.161, 9.986], [9.623, 0.345, 11.757], [8.538, 2.872, 13.416], [3.147, 6.063, 6.96], [1.974, 7.183, 11.503], [7.966, 6.501, 6.217], [4.151, 3.103, 14.977], [6.153, 8.847, 16.878], [10.216, 7.703, 15.777], [3.481, 0.656, 8.38], [5.635, 4.848, 13.737], [1.668, 5.991, 7.65], [8.752, 7.561, 13.551], [1.436, 3.488, 6.351], [9.19, 1.522, 12.748], [1.628, 4.388, 13.491], [7.749, 8.847, 8.911], [9.611, 9.884, 14.742], [5.025, 1.222, 10.388], [0.746, 10.639, 11.895], [9.06, 3.06, 6.697], [9.16, 4.525, 7.341], [2.323, 1.757, 8.568], [10.055, 4.101, 11.306], [4.631, 4.791, 12.502], [0.859, 6.882, 10.37], [2.502, 4.258, 5.338], [5.231, 5.897, 5.56], [8.802, 7.831, 9.663], [8.687, 3.996, 12.188], [0.892, 1.212, 9.089], [1.892, 6.64, 9.13], [7.883, 8.211, 12.35], [9.962, 8.378, 14.323], [6.396, 6.218, 6.704], [2.284, 0.193, 12.495], [6.425, 4.864, 7.641], [9.197, 1.808, 7.73], [7.565, 8.861, 16.146], [5.918, 7.503, 7.56], [6.14, 3.351, 7.064], [2.119, 2.193, 7.015], [5.834, 2.175, 8.134], [2.984, 2.8, 9.657], [3.899, 4.96, 5.988], [6.262, 8.457, 12.675], [10.445, 3.09, 5.756], [4.702, 3.563, 6.315], [3.016, 1.613, 12.028], [3.085, 4.665, 12.909], [-0.041, 5.595, 10.783], [1.09, 5.933, 13.714], [5.298, 8.264, 10.079], [3.938, 2.33, 10.914], [4.838, 3.525, 11.5], [9.18, 0.664, 10.213], [7.493, 2.953, 6.182], [4.775, 6.176, 11.647], [7.986, 7.322, 10.987], [10.336, 8.162, 10.183], [1.582, 3.741, 14.952], [9.209, 6.753, 8.548], [0.376, 6.528, 6.73], [5.028, 0.92, 8.798], [4.998, 9.864, 16.31], [9.854, 1.72, 9.213], [5.696, 10.062, 8.298], [9.309, 6.097, 7.1], [1.32, 4.409, 7.711], [1.891, 7.234, 13.128], [7.008, 11.09, 22.69], [6.868, 1.566, 19.182], [1.754, 3.354, 24.455], [5.258, 4.726, 22.98], [8.87, 9.012, 18.602], [0.195, 10.498, 19.52], [3.51, 7.309, 24.083], [1.78, 9.393, 20.925], [1.758, 4.724, 22.982], [5.346, 0.873, 18.026], [8.757, 9.976, 22.983], [5.321, 9.495, 20.84], [5.261, 6.164, 24.506], [7.11, 3.27, 20.356], [-0.159, 8.762, 20.399], [7.007, 8.564, 22.498], [0.01, 7.311, 24.083], [0.005, 8.563, 22.498], [8.758, 8.605, 24.456], [4.159, 1.836, 19.238], [1.741, 0.922, 18.563], [5.26, 0.914, 24.505], [3.026, 3.901, 16.527], [8.884, 2.18, 20.58], [8.572, 9.986, 20.835], [1.978, 5.73, 16.887], [1.755, 8.604, 24.458], [8.746, 7.443, 20.799], [1.757, 9.975, 22.984], [7.01, 7.311, 24.082], [3.503, 8.563, 22.499], [7.301, 4.848, 15.921], [0.008, 2.061, 24.08], [0.008, 11.088, 22.692], [0.068, 3.262, 20.243], [7.233, 4.43, 18.74], [1.771, 2.079, 20.298], [3.305, 9.996, 18.584], [0.004, 3.312, 22.496], [0.304, 7.2, 19.245], [9.41, 3.266, 14.672], [8.902, 6.062, 19.382], [7.109, 8.608, 20.249], [8.758, 0.914, 24.506], [3.502, 3.312, 22.497], [1.794, 5.784, 18.907], [0.01, 5.84, 22.693], [1.759, 0.913, 24.507], [8.73, 4.616, 20.848], [5.255, 3.356, 24.451], [3.175, 7.212, 19.234], [3.51, 8.836, 20.241], [1.761, 6.163, 24.508], [3.508, 2.062, 24.081], [8.755, 3.356, 24.452], [3.508, 5.839, 22.692], [5.256, 8.605, 24.454], [8.758, 4.726, 22.98], [3.069, 4.207, 18.608], [7.009, 2.062, 24.079], [3.507, 11.088, 22.693], [-0.062, 4.749, 18.808], [5.898, 2.005, 16.47], [5.258, 9.976, 22.982], [3.458, 3.307, 20.346], [7.004, 3.315, 22.496], [1.769, 4.664, 20.792], [8.913, 0.834, 19.061], [8.759, 6.164, 24.506], [-0.088, 2.165, 18.495], [7.009, 5.841, 22.69], [6.736, 6.873, 19.285], [2.348, 2.066, 17.009], [8.397, 6.409, 17.449], [0.853, 8.404, 13.49], [5.516, 7.353, 16.913], [3.392, 9.584, 11.89], [5.284, 4.121, 20.823], [9.954, 5.203, 15.988], [0.466, 1.436, 15.305], [2.387, 0.237, 14.085], [8.866, 0.641, 17.009], [3.424, 7.54, 13.537], [5.009, 4.68, 16.798], [9.41, 9.369, 16.785], [4.762, 0.785, 14.376], [6.285, 9.508, 18.403], [6.993, 2.557, 13.902], [8.632, 9.604, 12.061], [6.567, 5.778, 17.505], [5.989, 3.615, 15.265], [2.759, 8.365, 16.625], [4.594, 8.034, 11.848], [0.814, 9.967, 17.054]]}, "run_times": ["melt and quench of 2 cells with the learned potential PET-MAD, 64 runs (166 atoms): 3,141 to 6,192 s each on 4 vCPUs (AMD EPYC).", "r²SCAN relaxation, 128 runs (166 atoms): 117 to 1,399 s each on 16 vCPUs (AMD EPYC, Intel Xeon).", "HSE06 single point, 4 runs (166 atoms): 472 to 750 s each on 16 vCPUs (AMD EPYC, Intel Xeon)."]}